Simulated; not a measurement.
{"material": "amorphous HfAl₂O₅", "defect": "As in place of Al", "method": "These results are calculated by density functional theory, in the hybrid HSE06 unless a key names another functional. The film is modelled by 6 periodic cells, with no surface, which were chosen from 8 for a low energy and a wide gap. First the learned potential PET-MAD-S 1.6 quenched them from the melt at about 70 K/ps, with springs to keep hot anions from pairing. r²SCAN then aged each by keeping whichever of over 100 local disturbances lowered it, and r²SCAN+rVV10 relaxed it to zero stress. Plain r²SCAN then relaxed its atoms once more. Each site is a random Al atom of a cell. The film only relaxes about the defect, and isn't melted or annealed with it, so an impurity that was there during growth may be bonded otherwise. Our plane-wave PAW DFT code relaxed each charge at fixed volume and spin, first in r²SCAN (500 eV) from distorted starts and from the neighbouring charges' structures, and then in HSE06 (450 eV) from the best of those, at the k-point (¼, ¼, ¼), with Γ too for the band edges. Spin–orbit coupling and zero-point motion are left out. Charged cells have Kumagai and Oba's correction, and vertical levels that of Gake et al., both in our own code, with the film's dielectric constants from perturbation theory in r²SCAN, at Γ in one to three of its cells.", "known_error": "In our tests, mostly on vacancies, H and main-group guests in oxides and nitrides, a site's thermodynamic level in HSE06 moved by 0.05 eV in VASP at the same structures (root mean square), by 0.2 in a cell four times as large, and by 0.2 with 60% more starts, which moved a mean of six sites by 0.1. Most hardly moved, and a few by 1 eV or more. Those starts moved HSE06's vertical levels by 0.4 eV, and formation energies in both HSE06 and r²SCAN by 0.2, apart from two sites in Si₃N₄. Where we compared them, HSE06's gaps of such cells lay from about 1.5 eV under measured ones (SiO₂ and AlN) to about 1 over (Nb₂O₅), so whether a level near an edge is in a real film's gap isn't settled.", "check_against_measurements": "In HSE06, eleven vertical levels in amorphous oxides were 0.9 eV from measured absorption, photoemission and detrapping energies (root mean square), which misses our bar of 0.6, though an absorption also has the attraction that these leave out. The error in a change was 1.2 eV, against 2.1 for predicting none. HSE06's thermodynamic levels in two silicate glasses failed against redox potentials in melts: under 80% of pairs were in order, and changes were worse than predicting none. A melt compensates each charge and these cells don't, and the errors follow the defect's charge, by about 1 eV for each unit.", "definitions": "A level is the Fermi level at which two relaxed charges are equal in energy, whatever barrier lies between them. A vertical level keeps the atoms of its first charge, and has no attraction between electron and hole. Each method's edges are its own highest filled and lowest empty levels of the same cell with nothing added. They can be tail states, and they and the film's own traps can lie on the miscoordinated atoms that a fast quench leaves. U is the level at which a charge gains an electron less that at which it loses one. It is given only at sites where every carrier is on or beside the defect, and the spin on the As changes in both steps with no bond between anions made or broken, so its mean needn't be the difference of the mean levels. A carrier counts as spread if under about half of it lies in a sphere of 15 atoms' volume. So small a cell can't hold a shallow, hydrogen-like state. A state with no unpaired electron is spin-restricted. Each method has its own state of each charge, which is the lowest that it found, except that one with a spread carrier has to be 0.7 eV lower to count, and one with a carrier trapped elsewhere 0.5 eV. Charges that weren't tried can be lower, as the film itself can trap further carriers. A bond is any contact within 0.45 Å of the covalent radii's sum that no third atom bridges at over 80°. Formation energies have the Fermi level at the method's own valence edge, and exchange atoms with black As and fcc Al. They leave out what the glass itself gained, where undoing the defect shows a gain. If the As held all the change, its formal valence would be the charge plus 3.", "charges_tried": ["+2", "+1", "0", "−1"], "sites": 6, "levels": [{"charges": "+2/+1", "above_valence_edge_in_hse06_ev": {"mean": 2.8, "standard_deviation": 0.46, "sites": 6}, "below_conduction_edge_in_hse06_ev": {"mean": 2.93, "standard_deviation": 0.38, "sites": 6}, "above_valence_edge_by_site_in_hse06_ev": [3.19, 3.4, 2.18, 2.41, 2.72, 2.88], "above_valence_edge_in_r2scan_ev": {"mean": 1.79, "standard_deviation": 0.41, "sites": 6}}, {"charges": "+1/0", "above_valence_edge_in_hse06_ev": {"mean": 1.65, "standard_deviation": 0.35, "sites": 6}, "below_conduction_edge_in_hse06_ev": {"mean": 4.08, "standard_deviation": 0.23, "sites": 6}, "above_valence_edge_by_site_in_hse06_ev": [2.34, 1.68, 1.64, 1.44, 1.44, 1.38], "above_valence_edge_in_r2scan_ev": {"mean": 0.86, "standard_deviation": 0.3, "sites": 6}}, {"charges": "0/−1", "above_valence_edge_in_hse06_ev": {"mean": 4.3, "standard_deviation": 0.31, "sites": 6}, "below_conduction_edge_in_hse06_ev": {"mean": 1.43, "standard_deviation": 0.46, "sites": 6}, "above_valence_edge_by_site_in_hse06_ev": [3.95, 4.16, 4.48, 4.82, 4.14, 4.22], "above_valence_edge_in_r2scan_ev": {"mean": 3.4, "standard_deviation": 0.31, "sites": 6}}, {"charges": "+2/0", "above_valence_edge_in_hse06_ev": {"mean": 2.22, "standard_deviation": 0.35, "sites": 6}, "below_conduction_edge_in_hse06_ev": {"mean": 3.51, "standard_deviation": 0.23, "sites": 6}, "above_valence_edge_by_site_in_hse06_ev": [2.77, 2.54, 1.91, 1.93, 2.08, 2.13], "above_valence_edge_in_r2scan_ev": {"mean": 1.33, "standard_deviation": 0.31, "sites": 6}}], "vertical_levels": [{"from_charge": "+2", "to_charge": "+1", "above_valence_edge_in_hse06_ev": {"mean": 5.18, "standard_deviation": 0.33, "sites": 6}, "below_conduction_edge_in_hse06_ev": {"mean": 0.55, "standard_deviation": 0.28, "sites": 6}, "above_valence_edge_by_site_in_hse06_ev": [5.33, 5.54, 4.92, 4.64, 5.3, 5.33]}, {"from_charge": "+1", "to_charge": "+2", "above_valence_edge_in_hse06_ev": {"mean": 0.18, "standard_deviation": 0.45, "sites": 6}, "below_conduction_edge_in_hse06_ev": {"mean": 5.55, "standard_deviation": 0.29, "sites": 6}, "above_valence_edge_by_site_in_hse06_ev": [0.95, 0.32, 0.04, -0.13, 0.25, -0.35], "notes_on_hse06": ["At 2 of the 6 sites it lies within the valence band."]}, {"from_charge": "+1", "to_charge": "0", "above_valence_edge_in_hse06_ev": {"mean": 3.45, "standard_deviation": 0.41, "sites": 6}, "below_conduction_edge_in_hse06_ev": {"mean": 2.28, "standard_deviation": 0.27, "sites": 6}, "above_valence_edge_by_site_in_hse06_ev": [4.11, 3.36, 3.5, 3.06, 3.65, 3.0]}, {"from_charge": "0", "to_charge": "+1", "above_valence_edge_in_hse06_ev": {"mean": 0.12, "standard_deviation": 0.06, "sites": 5}, "below_conduction_edge_in_hse06_ev": {"mean": 5.56, "standard_deviation": 0.17, "sites": 5}, "above_valence_edge_by_site_in_hse06_ev": [null, 0.14, 0.17, 0.15, 0.02, 0.12], "notes_on_hse06": ["At 1 of the 6 sites there is no value, as a carrier lay away from the defect, the orbital nearest the gap wasn't the defect's, the changed state wasn't found on it, or a calculation failed. The mean leaves such sites out."]}, {"from_charge": "0", "to_charge": "−1", "above_valence_edge_in_hse06_ev": {"mean": 6.08, "standard_deviation": 0.37, "sites": 3}, "below_conduction_edge_in_hse06_ev": {"mean": -0.21, "standard_deviation": 0.47, "sites": 3}, "above_valence_edge_by_site_in_hse06_ev": [5.65, 6.31, null, null, 6.27, null], "notes_on_hse06": ["At 2 of the 6 sites it lies within the conduction band.", "At 3 of the 6 sites there is no value, as a carrier lay away from the defect, the orbital nearest the gap wasn't the defect's, the changed state wasn't found on it, or a calculation failed. The mean leaves such sites out."]}, {"from_charge": "−1", "to_charge": "0", "above_valence_edge_in_hse06_ev": {"mean": 2.1, "standard_deviation": 0.24, "sites": 6}, "below_conduction_edge_in_hse06_ev": {"mean": 3.63, "standard_deviation": 0.32, "sites": 6}, "above_valence_edge_by_site_in_hse06_ev": [1.91, 2.15, 2.42, 2.34, 1.97, 1.84]}], "u_by_charge_in_hse06_ev": {"+1": {"mean": -1.14, "standard_deviation": 0.43, "sites": 6}, "0": {"mean": 2.64, "standard_deviation": 0.58, "sites": 6}}, "states_in_hse06": [{"charge": "+2", "sites_where_it_is_the_lowest_of_the_charges_tried_somewhere_in_the_gap": 6, "sites_by_unpaired_electrons": {"0": 6}, "bonds_of_the_added_As": {"O": {"mean_number": 4.5, "mean_length_angstrom": 1.74}}, "formation_energy_in_r2scan_ev": {"mean": 2.86, "standard_deviation": 0.47, "sites": 6}}, {"charge": "+1", "sites_by_where_its_carriers_lie": {"on or beside the defect": 6}, "sites_where_it_is_the_lowest_of_the_charges_tried_somewhere_in_the_gap": 0, "sites_by_unpaired_electrons": {"1": 6}, "sites_by_element_with_most_spin": {"As": 6}, "spin_on_the_added_As_where_the_state_has_unpaired_electrons": {"mean": 0.36, "standard_deviation": 0.04, "sites": 6}, "bonds_of_the_added_As": {"O": {"mean_number": 4.0, "mean_length_angstrom": 1.84}}, "formation_energy_in_r2scan_ev": {"mean": 4.65, "standard_deviation": 0.2, "sites": 6}}, {"charge": "0", "sites_by_where_its_carriers_lie": {"on or beside the defect": 6}, "sites_where_it_is_the_lowest_of_the_charges_tried_somewhere_in_the_gap": 6, "sites_by_unpaired_electrons": {"0": 6}, "bonds_of_the_added_As": {"O": {"mean_number": 3.5, "mean_length_angstrom": 1.89}}, "formation_energy_in_r2scan_ev": {"mean": 5.51, "standard_deviation": 0.44, "sites": 6}}, {"charge": "−1", "sites_by_where_its_carriers_lie": {"on or beside the defect": 6}, "sites_where_it_is_the_lowest_of_the_charges_tried_somewhere_in_the_gap": 6, "sites_by_unpaired_electrons": {"1": 6}, "sites_by_element_with_most_spin": {"As": 6}, "spin_on_the_added_As_where_the_state_has_unpaired_electrons": {"mean": 0.61, "standard_deviation": 0.06, "sites": 6}, "bonds_of_the_added_As": {"O": {"mean_number": 2.5, "mean_length_angstrom": 1.93}, "Hf": {"mean_number": 0.3, "mean_length_angstrom": 3.03}}, "formation_energy_in_r2scan_ev": {"mean": 8.91, "standard_deviation": 0.42, "sites": 6}}], "film": {"cells": 6, "atoms_in_a_cell": {"Al": 28, "Hf": 14, "O": 70}, "atoms_of_all_its_cells_by_number_of_bonds_in_r2scan": {"Al": {"4": 67, "5": 84, "6": 17}, "Hf": {"5": 4, "6": 35, "7": 39, "8": 6}, "O": {"2": 12, "3": 315, "4": 93}}, "density_in_r2scan_rvv10_g_per_cm3": 5.79, "static_dielectric_constant_in_r2scan": 13.41, "electronic_dielectric_constant_in_r2scan": 3.41, "gap_in_hse06_ev": 5.73, "gap_in_r2scan_ev": 4.59, "cells_found_to_trap_one_hole_stably_with_nothing_added_in_hse06": "6 of 6", "level_of_that_hole_above_valence_edge_in_hse06_ev": {"mean": 0.83, "standard_deviation": 0.22, "sites": 6}, "cells_found_to_trap_one_electron_stably_with_nothing_added_in_hse06": "6 of 6", "level_of_that_electron_above_valence_edge_in_hse06_ev": {"mean": 5.22, "standard_deviation": 0.3, "sites": 6}}, "run_times": ["a batch of r²SCAN relaxations in our DFT code, 127 runs (112 atoms): 14 to 1,527 s each on 16 vCPUs (AMD EPYC, Intel Xeon).", "a batch of r²SCAN single points in our DFT code, 6 runs (112 atoms): 10 to 14 s each on 16 vCPUs (AMD EPYC).", "a batch of HSE06 relaxations in our DFT code, 36 runs (112 atoms): 80 to 661 s each on 16 vCPUs (AMD EPYC).", "a batch of HSE06 single points in our DFT code, 12 runs (112 atoms): 27 to 1,121 s each on 16 vCPUs (AMD EPYC)."]}